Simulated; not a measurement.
{"formula": "RbK2UF6", "space_group": "R3", "property": "relaxed structure and formation energy", "method": {"name": "r²SCAN+U (U = 1 eV on uranium)", "program": "dft", "known_error": "On oxides and halides of Ce and uranium in our tests, it missed measured formation enthalpies by 0.04 eV per atom on average."}, "notes": ["A learned potential took the relaxation's first steps, and DFT finished it. No distortion of lower symmetry was looked for, except any that an order of spins or orbitals brings, so the crystal may be unstable against one.", "The values with spin–orbit coupling rest on a further run, with no atom moved and the spins started along c. All the others leave it out.", "The hull is built from a list of measured and predicted phases of these elements, in the same method. Most of those were relaxed by a learned potential and then loosely by DFT, which in a few left the potential's cell as it was.", "The energies of the metals with a U, and of O₂, F₂ and Cl₂, each have a shift that is fitted to measured formation enthalpies.", "In our tests on fluorides of Cr and Co, the method favoured the metal's higher valence by about 0.2 eV per metal atom, which bears on the energy above the hull.", "A label such as K1 counts that element's sites, in the structure's order.", "The formation energy is relative to bcc Rb, bcc K, uranium's fitted energy and F₂'s fitted energy.", "Our list of phases has no other structure of this formula, so none was compared.", "The moments on uranium are the spins alone, without the orbital moment, which opposes the spin and is usually as large or larger. The real moments on uranium, and their order, may be quite different, or they may vanish.", "Uranium has no stable isotope, so this crystal is radioactive.", "The formation energy isn't corrected for spin–orbit coupling.", "In our tests on UO₂, CeO₂ and CeF₃, the gap in r²SCAN+U was about 1 to 3 eV too narrow (against the measured gaps in Chen and Kaltsoyannis, J. Phys. Chem. C 126, 11426, 2022; Lukens et al., Chemical Science, 2023; and Itoh et al., Journal of Luminescence, 2009).", "With spin–orbit coupling a gap in r²SCAN+U is usually too narrow, so it needn't be nearer the real one than the gap without.", "r²SCAN+U can choose the wrong magnetic order, or give one to a crystal that really has none."], "caution": "Some of these results are doubtful; see the notes after them.", "structure": {"cell": {"a": 6.631, "c": 16.923}, "sites": [["Rb", "3a", 0, 0, 0], ["K", "3a", 0, 0, 0.2175], ["K", "3a", 0, 0, 0.7261], ["U", "3a", 0, 0, 0.5095], ["F", "9b", 0.0398, 0.3324, 0.1151], ["F", "9b", 0.078, 0.6769, 0.2683]], "relaxed_in": "r²SCAN+U (U = 1 eV on uranium)", "before_relaxation": {"source": "a calculated one from the Alexandria database", "space_group": "R3", "cell": {"a": 6.716, "c": 17.15}, "sites": [["Rb", "3a", 0, 0, 0], ["K", "3a", 0, 0, 0.2203], ["K", "3a", 0, 0, 0.7284], ["U", "3a", 0, 0, 0.5102], ["F", "9b", 0.0524, 0.341, 0.1157], ["F", "9b", 0.0803, 0.6749, 0.2672]]}}, "values": {"formation_energy_eV_per_atom": -3.335, "energy_above_hull_meV_per_atom": 57, "band_gap_eV": 0.85, "gap_is_direct": false, "least_direct_gap_eV": 0.87, "density_g_per_cm3": 3.99, "volume_Å3_per_atom": 21.48, "magnetic_order": "ferromagnetic", "kind_of_order_is_decided_in_this_method": false, "net_moment_μB_per_formula_unit": 3.0, "band_gap_with_spin_orbit_eV": 0.63, "dimensions_of_bonding": 3, "is_polar": true, "nearest_neighbours_Å": {"U–F": 2.33, "K–F": 2.59, "Rb–F": 2.76}, "neighbours": {"Rb": "6 F (3 at 2.76 and 3 at 2.85 Å) [RbF₆ octahedron, angles 79 to 105°]", "K1": "6 F (3 at 2.59 and 3 at 2.71 Å)", "K2": "6 F (3 at 2.65 and 3 at 2.72 Å) [KF₆ octahedron, angles 67 to 108°]", "U": "6 F at 2.33 Å [UF₆ octahedron, angles 80 to 102°]", "F1": "1 U at 2.33 Å, 2 K at 2.65 and 2.71 Å and 1 Rb at 2.85 Å", "F2": "1 U at 2.33 Å, 2 K at 2.59 and 2.72 Å and 1 Rb at 2.76 Å"}, "shortest_distances_of_other_pairs_Å": {"K–U": 3.67, "Rb–K": 3.68}, "lowest_mixture_of_other_formulas": [{"formula": "RbUF4", "space_group": "Pnma", "share_of_atoms": 0.6, "formation_energy_eV_per_atom": -3.695, "structure_is_from": "our own calculations"}, {"formula": "KF", "space_group": "Fm-3m", "share_of_atoms": 0.4, "formation_energy_eV_per_atom": -2.939, "structure_is_from": "the Materials Project"}], "energy_above_that_mixture_meV_per_atom": 57}, "notes_on_the_results": {"notes": ["The lowest orders that were compared lie within 1 meV per magnetic atom of each other, so in this method the crystal would order only below about 10 K, if at all, unless other pairs of spins couple more strongly.", "The magnetic order is undecided, since the lowest states are too close to rank with confidence.", "Occupations of the f shells' natural orbitals, out of 1 for each spin, with U = 1 eV on uranium: U, majority 0.99 × 3, 0.04 × 3, 0.00 and minority 0.04 × 3, 0.02 × 3, 0.00. These 5f orbitals are found without spin–orbit coupling, which would mix them, so the real states are combinations of them.", "The electrons with a U may settle in several states, and this is the lowest that a search found in this cell.", "The band gap is indirect, from the zone-boundary point k = (0, 0.5, 1) to Γ. Both edges of the gap belong to the majority spin. The least direct gap within one spin lies at Γ. Here k is in the reciprocal axes of the conventional cell."]}, "run_times": {"relaxation_and_ground_state": ["The learned potential PET-OMat, first guess at the structure, which DFT may not use (10 atoms): 12 s on 4 vCPUs (Intel Xeon).", "r²SCAN+U single point, 8 runs (10 atoms): from 20 s (3×3×3 k-mesh, spin-polarised, light settings) to 93 s (50 k-points, spin-polarised) on 4 vCPUs (Intel Xeon), summing to 7.0 min.", "r²SCAN+U single point, 5 runs (spin-polarised): from 24 s (20 atoms, 54 k-points, light settings) to 4.0 min (20 atoms, 108 k-points) on 16 vCPUs (Intel Xeon), summing to 7.1 min.", "r²SCAN+U search for the lowest filling of the orbitals, 2 runs (10 atoms, 16 k-points, spin-polarised, light settings): 23 to 62 s each on 4 vCPUs (Intel Xeon).", "r²SCAN+U relaxation (10 atoms, 98 k-points, spin-polarised, 6 steps): 90 s on 16 vCPUs (Intel Xeon).", "r²SCAN+U single point with band energies, 2 runs (10 atoms, 6×6×6 k-mesh, spin-polarised): 27 s (bands at 11 k-points) and 48 s (bands at 90 k-points) on 16 vCPUs (Intel Xeon).", "r²SCAN+U single point with band energies (10 atoms, 4×4×4 k-mesh, bands at 12 k-points, spin-polarised): 91 s on 4 vCPUs (Intel Xeon).", "r²SCAN+U+SOC single point with band energies, 2 runs (10 atoms, 4×4×4 k-mesh): 84 s (bands at 12 k-points) and 5.6 min (with a search for the band edges over many further k-points) on 16 vCPUs (Intel Xeon).", "Together these used 5.2 vCPU-hours."]}}